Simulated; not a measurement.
{"formula": "Rb2TaNiSe4", "space_group": "Fddd", "property": "magnetic ground state among collinear orders", "method": {"name": "r²SCAN+rVV10", "program": "dft", "known_error": "On insulators without a U in our tests, it told rightly whether a magnet has a net moment or is an antiferromagnet in 124 of 135, missed measured ordered moments by 0.4 μB on average, and gave an order to 9 of 22 that really have none. Its competing phases and elements may have used any of our builds. Put on one zero, their energies agreed within 0.13 meV per atom in nine of ten, but about one magnetic run in fifty ended in another state."}, "notes": ["The moments are spins alone, and a site's is that within a sphere whose radius is about 0.4 of its atom's shortest bond.", "The values with spin–orbit coupling rest on a further run, with no atom moved and the spins started along c. All the others leave it out.", "r²SCAN's large moments can open a gap in a chalcogenide or pnictide of Fe, Co or Ni that is really a metal, as FeSe is, though a real gap may also be over twice as wide."], "caution": "Some of these results are doubtful; see the notes after them.", "values": {"magnetic_order": "antiferromagnetic", "kind_of_order_is_decided_in_this_method": true, "net_moment_μB_per_formula_unit": 0.0, "site_moments_μB": {"Ni": [0.78, -0.78], "Ta": [0.04, -0.04], "Se": [0.03, -0.03]}, "with_spin_orbit": {"sizes_of_spin_moments_μB": {"Ni": 0.78}}, "without_it_on_the_same_k_points": {"sizes_of_spin_moments_μB": {"Ni": 0.78}}, "list_of_orders": [{"order": "the ground state's order (spins opposed in none of the Ni–Ni pairs at 5.69 Å and all at 7.09 Å)", "energy_meV_per_magnetic_atom": -11.2}, {"order": "spins opposed in all of the Ni–Ni pairs at 5.69 Å and 1/4 at 7.09 Å", "energy_meV_per_magnetic_atom": -6.1}, {"order": "spins opposed in none of the Ni–Ni pairs at 5.69 Å and half at 7.09 Å", "energy_meV_per_magnetic_atom": -4.9}, {"order": "spins opposed in all of the Ni–Ni pairs at 5.69 Å and 3/4 at 7.09 Å", "energy_meV_per_magnetic_atom": -1.2}, {"order": "parallel spins", "energy_meV_per_magnetic_atom": 0}]}, "structure": {"origin_choice": 2, "cell": {"a": 5.688, "b": 13.978, "c": 23.997}, "sites": [["Rb", "16g", 0.125, 0.125, 0.3027], ["Ni", "8a", 0.125, 0.125, 0.125], ["Ta", "8b", 0.125, 0.125, 0.625], ["Se", "32h", 0.1217, 0.2738, 0.43]], "relaxed_in": "r²SCAN+rVV10", "starting_structure": "a calculated one from the Alexandria database"}, "ground_state": {"method": "r²SCAN+rVV10", "program": "dft", "energy_above_hull_meV_per_atom": 17}, "notes_on_the_results": {"notes": ["By their coarse meshes of k-points, the list's energies can be several meV off.", "Spins are parallel out to 5.69 Å, and opposed in all of the Ni–Ni pairs at 7.09 Å and in none at 7.55 Å. The spins form alternating (001) layers, 6.0 Å apart.", "This is the lowest state found from six collinear starts. The list's distances and energies, per Ni, are from rougher runs with fewer k-points, on the structure relaxed from parallel spins. With the full k-points, and relaxed only where that promised a gain, this state lies 11.2 meV per Ni below parallel spins. Relaxing this order promised next to no gain, so its structure is the one to which the parallel start relaxed. The list leaves out the state without moments, which lies at +269."]}}